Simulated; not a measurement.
{"formula": "NiSe", "space_group": "P6_3/mmc", "property": "lattice thermal conductivity", "of": {"temperature_K": 300}, "method": {"name": "the phonons' Boltzmann equation with three-phonon, four-phonon and isotope scattering but none by spins, and wave-like tunnelling between branches, on forces from r²SCAN", "program": "The DFT code, phono3py 4.13 and FourPhonon 1.3, with our own scripts for the force constants", "known_error": "In our test of r²SCAN near 300 K on 44 crystals that are bonded in three dimensions, it lay typically 13% above single crystals' measured values and 50% above polycrystals', and one in ten was off by a factor of 2. None of those was a metal or a magnet, or held hydrogen."}, "notes": ["The conductivity is a mean over directions, for the perfect lattice as it is at 0 K, whether or not that survives to this temperature.", "The force constants were fitted to the forces in 84 randomly displaced supercells, with Born charges found by perturbation theory with PBEsol+U, on the crystal as relaxed in that, with a U of 6.2 eV on Ni.", "The forces are those of the antiferromagnetic state that was calculated, at 0 K. Heat that the spins carry is left out, and so is their scattering of phonons. That scattering would lower the lattice's part, above all where the spins are disordered. In our test at 300 K, MnF₂, MnO and MnTe, and NiO and Fe₂O₃ with a U, came out at 0.7 to 1.4 times their measured conductivities, but Cr₂O₃ at 3.4 times.", "The strongest bonds set the cubic forces' share, which says little of a loosely held atom.", "The carriers' medians are weighted by the heat that each mode carries, and that of the free path needn't be the product of the other two. These medians follow whichever modes still carry the heat, so more scattering can raise them.", "Branches are counted from the lowest at each wavevector.", "The phonons' mesh has 3,179 wavevectors, and a listed mode's share of the heat is that of all its equivalent wavevectors together. The modes nearest Γ also stand for the longer waves that the mesh misses, so their shares, and those of the lowest frequencies, depend on the mesh.", "Tunnelling between branches is in the conductivity, and is left out of the shares of the heat and of the medians.", "The grains' walls are taken to scatter every phonon. The values by axis within one grain have the bulk crystal's tunnelling.", "The heat capacity and the diffusivity too are the vibrations' alone.", "Wavevectors q are in the reciprocal axes of the conventional cell.", "The remaining notes are on the crystal's structure and ground state.", "r²SCAN's large moments can open a gap in a chalcogenide or pnictide of Fe, Co or Ni that is really a metal, as FeSe is, though a real gap may also be over twice as wide.", "r²SCAN can choose the wrong magnetic order, or give one to a crystal that really has none."], "values": {"conductivity_W_per_m_K": 5.5, "conductivity_by_axis_W_per_m_K": {"a": 5.5, "b": 5.5, "c": 5.4}, "isotopically_pure_conductivity_W_per_m_K": 5.7, "conductivity_in_100_nm_grains_W_per_m_K": 4.6, "conductivity_by_axis_within_one_100_nm_grain_W_per_m_K": {"a": 4.7, "b": 4.7, "c": 4.5}, "frequency_below_which_heat_is_carried_in_100_nm_grains_cm-1": {"50%": 106, "90%": 166}, "percent_of_heat_by_the_lowest_three_branches_in_100_nm_grains": 61, "lattice_thermal_diffusivity_mm2_per_s": 2.2, "isochoric_heat_capacity_MJ_per_m3_K": 2.45, "heat_carriers": {"median_free_path_nm": 9.1, "median_speed_km_per_s": 2.2, "median_lifetime_ps": 4.0, "percent_of_heat_capacity_that_carries_half_the_heat": 6.3}, "frequency_below_which_heat_is_carried_cm-1": {"50%": 99, "90%": 163}, "percent_of_heat_by_frequency_cm-1": {"0 to 20": 4, "20 to 40": 12, "40 to 60": 9, "60 to 80": 12, "80 to 100": 15, "100 to 120": 13, "120 to 140": 14, "140 to 160": 11, "160 to 180": 8, "over 180": 3}, "percent_of_heat_by_branch": {"1": 16, "2": 19, "3": 31, "4": 8, "5": 11, "6": 4, "7 to 12": 12}, "modes_that_carry_the_most_heat": [{"branch": 3, "at": "q = (1/17, 0, 0)", "equivalent_wavevectors": 6, "frequency_cm-1": 29, "speed_km_per_s": 4.7, "lifetime_ps": 36, "percent_of_heat": 3.3}, {"branch": 3, "at": "q = (0, 0, 1/11)", "equivalent_wavevectors": 2, "frequency_cm-1": 24, "speed_km_per_s": 4.3, "lifetime_ps": 98, "percent_of_heat": 2.4}, {"branch": 1, "at": "q = (1/17, 0, 1/11)", "equivalent_wavevectors": 12, "frequency_cm-1": 19, "speed_km_per_s": 2.3, "lifetime_ps": 47, "percent_of_heat": 1.8}, {"branch": 3, "at": "q = (1/17, 0, 1/11)", "equivalent_wavevectors": 12, "frequency_cm-1": 37, "speed_km_per_s": 4.5, "lifetime_ps": 9.5, "percent_of_heat": 1.3}, {"branch": 2, "at": "q = (1/17, 0, 0)", "equivalent_wavevectors": 6, "frequency_cm-1": 16, "speed_km_per_s": 2.5, "lifetime_ps": 40, "percent_of_heat": 1.1}, {"branch": 3, "at": "q = (2/17, 1/17, 1/11)", "equivalent_wavevectors": 24, "frequency_cm-1": 78, "speed_km_per_s": 4.2, "lifetime_ps": 5.7, "percent_of_heat": 1.1}, {"branch": 3, "at": "q = (2/17, 1/17, 0)", "equivalent_wavevectors": 12, "frequency_cm-1": 74, "speed_km_per_s": 4.3, "lifetime_ps": 9.7, "percent_of_heat": 0.9}, {"branch": 3, "at": "q = (1/17, 1/17, 0)", "equivalent_wavevectors": 6, "frequency_cm-1": 50, "speed_km_per_s": 4.5, "lifetime_ps": 13, "percent_of_heat": 0.8}], "heat_capacity_weighted_anharmonic_linewidth_percent_of_frequency": 1.9, "cubic_forces_at_classical_thermal_displacements_percent_of_harmonic": 20, "four_phonon_percent_of_heat_carrying_phonons_scattering": 15, "tunnelling_percent_of_conductivity": 3}, "structure": {"cell": {"a": 3.681, "c": 5.502}, "sites": [["Ni", "2a", 0, 0, 0], ["Se", "2c", "1/3", "2/3", 0.25]], "relaxed_in": "r²SCAN", "starting_structure": "a measured one from the Crystallography Open Database"}, "ground_state": {"method": "r²SCAN", "program": "dft", "energy_above_hull_meV_per_atom": 0, "magnetic_order": "antiferromagnetic"}, "notes_on_the_results": {"notes": ["The conductivity would be 21% higher without four-phonon scattering, and 1% lower in the relaxation-time approximation.", "Our own correction for the longest sound waves, which phono3py's mesh samples poorly, gives 5% of the conductivity.", "Tunnelling isn't calculated again for the mean values without four-phonon scattering, with one isotope of each element and in grains, but is held at 0.15 W/(m K).", "By the fitted force constants, the lowest optical mode at Γ is 121 cm⁻¹, moving the atoms mostly perpendicular to c, with 100% of its kinetic energy on Ni; and the lowest mode of the waves that double the cell, at A, is 72 cm⁻¹, moving the atoms mostly perpendicular to c, with 54% of its kinetic energy on Ni and 46% on Se.", "A separate calculation of its harmonic spectrum, by frozen waves, found no imaginary mode at its own wavevectors."]}, "run_times": {"this_property": ["Drawing of randomly displaced supercells: 1 s on 4 vCPUs (AMD EPYC).", "r²SCAN single point, 88 runs (spin-polarised): from 25 s (16 atoms, 4×4×4 k-mesh) to 7.4 min (32 atoms, 42 k-points) on 16 vCPUs (Intel Xeon), summing to 3.4 h.", "PBEsol+U single point, 14 runs (4 atoms, spin-polarised): from 4 s to 33 s (both of those: 144 k-points) on 4 vCPUs (Intel Xeon), summing to 2.7 min.", "PBEsol+U search for the lowest filling of the orbitals, 2 runs (4 atoms, 48 k-points, spin-polarised, light settings): 3 to 13 s each on 4 vCPUs (Intel Xeon).", "PBEsol+U relaxation (4 atoms, 384 k-points, spin-polarised, 5 steps): 6 s on 4 vCPUs (Intel Xeon).", "PBEsol+U single point with band energies, 3 runs (4 atoms, 700 k-points, spin-polarised): from 19 s (bands at 86 k-points) to 43 s (bands at 256 k-points) on 4 vCPUs (Intel Xeon), summing to 81 s.", "PBEsol+U DFPT permittivity and Born charges with their ground state (4 atoms, 486 k-points, 600-point k-mesh for the field's response in a reduced basis, 4,800-point k-mesh for the sum of the electric susceptibility, spin-polarised): 9.2 min on 16 vCPUs (Intel Xeon).", "phono3py and FourPhonon, phonon Boltzmann transport with three-phonon scattering and randomly sampled four-phonon processes, after a fit of force constants to given forces (4 atoms, 3,179 three-phonon q-points): 3.4 min on 16 vCPUs (Intel Xeon).", "Together these used 58 vCPU-hours."]}}